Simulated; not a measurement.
{"title": "The residual resistivity of amorphous Mo45N30O25", "composition, at.%": {"Mo": 45.0, "N": 30.0, "O": 25.0}, "series": ["The residual resistivity of amorphous Mo–N–O with Mo:N about 3:2", "The residual resistivity of amorphous Mo–N–O with about 25 at.% O"], "method": "The Kubo–Greenwood formula, summed by our own script on the levels and velocities of plane-wave PAW DFT in VASP 6.6.1, in r²SCAN, PBEsol and LDA, all on structures that PBEsol relaxed at 520 eV on 2×2×2 k-points. Each method has one self-consistent run on each cell, on 8 other inequivalent k-points, at 400 eV, with a Gaussian smearing of 0.1 eV and the PBE PAW datasets N, O and Mo. The runs have no spin, and no moments were tried. A periodic cell conducts perfectly by itself, so each one's conductivity, as a mean over directions, was summed with an added scattering rate η of 0.1 to 0.5 eV (a Lorentzian's half width), and fitted to 1/(ρ + aη) + cη. The result is the cells' mean ρ, and the extrapolation is our own. The atoms are at rest, so it leaves out phonons, as well as grain boundaries, surfaces, spin–orbit coupling and localisation beyond the cell.", "structures found by": "Three glasses of 140 atoms in a cube were quenched on the learned potential PET-MAD-XS, which has no spin, with every mass set to 40 u. Each random packing was held at 4200 K for 4 ps, cooled to 1260 K at a fixed volume, in 20 ps, and then further at zero pressure. The learned potential PET-MAD relaxed its atoms, and PBEsol then relaxed those and its volume. That is a far faster quench than any real one, and a deposited film may be less dense, differently ordered, partly crystalline or of several phases.", "our tests": "We haven't tested the size of the glass's cell, or the speed of its quench.", "lab check": "This method missed its lab check on glasses. r²SCAN (or PBEsol, for one with moments) was off by a factor of 1.5 on average, where our limit for passing is 1.35, against the measured resistivities of 14 amorphous alloys of transition metals with Si, Al or N. It was too low for 12 of them, and sevenfold too low for the richest in Si. It also put two of Ti with Si in the wrong order, among three pairs that differ only in composition. All were of two elements, only one had N, and none had Cu, Ru, Rh, Ir, B, C, O or two transition metals.", "doubts": ["Some of these results are doubtful; see the notes after them."], "results": {"r²SCAN": {"the residual resistivity, in µΩ·cm": 350, "the same from each cell alone, µΩ·cm": [385, 316, 348], "the same from η of 0.2 to 0.6 eV, µΩ·cm": 343, "states at the Fermi level, per eV and atom": 0.38}, "PBEsol": {"the residual resistivity, in µΩ·cm": 322, "the same from each cell alone, µΩ·cm": [356, 294, 317], "the same from η of 0.2 to 0.6 eV, µΩ·cm": 315, "states at the Fermi level, per eV and atom": 0.42}, "LDA": {"the residual resistivity, in µΩ·cm": 320, "the same from each cell alone, µΩ·cm": [354, 292, 314], "the same from η of 0.2 to 0.6 eV, µΩ·cm": 313, "states at the Fermi level, per eV and atom": 0.42}}, "the methods' range, as % of their mean": 9, "each element's rough share of the states at the Fermi level within the atoms' spheres, in r²SCAN, %": {"Mo": 88, "N": 6, "O": 6}, "the relaxed cells, in PBEsol": {"density, g/cm³": 7.16, "shortest and typical distance from an atom of the first element to the nearest of the second, Å": {"O–O": [2.33, 2.59], "O–N": [2.28, 2.64], "O–Mo": [1.78, 2.0], "N–N": [2.45, 2.75], "N–Mo": [1.82, 1.98], "Mo–Mo": [2.28, 2.63]}}, "the first cell": {"vectors, Å": [[11.756, 0.0, 0.0], [0.0, 11.756, 0.0], [0.0, 0.0, 11.756]], "atoms, Å": [["N", 3.6, 6.29, 4.33], ["N", 8.35, 9.15, 1.49], ["N", 3.07, 1.96, 10.32], ["N", 7.07, 6.04, 11.43], ["N", 0.16, 8.3, 6.3], ["N", 8.06, 2.3, 2.84], ["N", 0.83, 2.22, 7.39], ["N", 9.87, 3.82, 1.03], ["N", 11.09, 8.0, 8.91], ["N", 6.76, 11.27, 2.97], ["N", 9.95, 1.2, 11.35], ["N", 2.9, 5.6, 0.53], ["N", 2.24, 1.6, 3.38], ["N", 7.66, 7.8, 8.46], ["N", 5.36, 4.39, 3.22], ["N", 7.37, 10.45, 6.5], ["N", 11.53, 2.19, 1.81], ["N", 4.8, 1.34, 2.28], ["N", 10.08, 2.47, 9.0], ["N", 7.93, 4.13, 4.9], ["N", 1.14, 11.07, 0.4], ["N", 3.93, 3.14, 5.48], ["N", 4.87, 4.03, 11.06], ["N", 9.02, 0.04, 4.45], ["N", 5.81, 4.2, 6.92], ["N", 5.56, 11.71, 11.13], ["N", 2.43, 7.68, 8.24], ["N", 3.16, 10.73, 9.51], ["N", 10.47, 3.98, 6.23], ["N", 3.55, 7.62, 2.02], ["N", 1.91, 5.75, 6.45], ["N", 7.39, 2.04, 11.13], ["N", 8.52, 5.36, 7.79], ["N", 11.2, 6.27, 0.69], ["N", 4.17, 7.98, 10.65], ["N", 5.69, 8.48, 5.68], ["N", 6.65, 7.03, 3.33], ["N", 1.11, 10.61, 7.61], ["N", 10.36, 9.59, 11.19], ["N", 2.56, 0.02, 5.53], ["N", 11.33, 1.3, 4.96], ["N", 6.42, 1.66, 5.48], ["O", 4.18, 10.26, 2.61], ["O", 1.15, 7.44, 10.91], ["O", 3.16, 4.49, 8.92], ["O", 4.98, 11.07, 5.05], ["O", 1.57, 8.91, 1.96], ["O", 0.01, 0.09, 9.89], ["O", 5.35, 9.55, 8.8], ["O", 5.85, 2.11, 9.0], ["O", 7.75, 0.11, 9.02], ["O", 0.22, 4.7, 3.27], ["O", 9.48, 7.38, 6.23], ["O", 0.1, 5.26, 8.79], ["O", 9.48, 10.13, 8.64], ["O", 10.43, 0.09, 7.39], ["O", 10.08, 3.03, 3.84], ["O", 7.33, 4.03, 9.55], ["O", 2.74, 2.83, 1.06], ["O", 5.13, 6.14, 9.3], ["O", 8.55, 2.16, 7.02], ["O", 0.62, 7.01, 3.87], ["O", 7.7, 9.62, 10.51], ["O", 4.61, 6.54, 6.93], ["O", 0.91, 3.57, 10.9], ["O", 2.59, 4.22, 3.19], ["O", 11.62, 10.06, 4.23], ["O", 9.81, 5.04, 10.27], ["O", 8.46, 8.75, 4.4], ["O", 1.27, 3.52, 5.21], ["O", 9.43, 6.01, 4.03], ["O", 2.67, 8.94, 5.0], ["O", 4.9, 0.2, 7.57], ["O", 10.47, 8.18, 2.79], ["O", 10.2, 11.19, 1.91], ["O", 5.82, 9.31, 0.67], ["O", 7.2, 6.43, 5.81], ["Mo", 9.79, 0.47, 9.39], ["Mo", 8.44, 2.11, 5.0], ["Mo", 10.97, 11.26, 11.67], ["Mo", 4.32, 9.98, 10.96], ["Mo", 0.67, 7.02, 7.74], ["Mo", 10.18, 1.08, 3.17], ["Mo", 9.1, 5.35, 5.93], ["Mo", 7.32, 9.81, 8.43], ["Mo", 6.53, 6.08, 7.7], ["Mo", 5.4, 6.85, 4.82], ["Mo", 9.39, 8.48, 9.87], ["Mo", 5.19, 10.02, 6.8], ["Mo", 11.29, 9.61, 7.67], ["Mo", 6.25, 2.81, 2.2], ["Mo", 4.84, 6.14, 11.49], ["Mo", 10.12, 4.28, 8.32], ["Mo", 6.95, 11.67, 4.88], ["Mo", 8.21, 11.11, 1.79], ["Mo", 5.47, 11.33, 1.42], ["Mo", 8.51, 7.46, 2.77], ["Mo", 10.32, 8.94, 5.16], ["Mo", 3.9, 1.35, 0.38], ["Mo", 2.91, 3.99, 11.1], ["Mo", 3.6, 0.08, 3.81], ["Mo", 10.92, 6.22, 2.56], ["Mo", 7.68, 8.39, 6.35], ["Mo", 8.88, 4.39, 2.85], ["Mo", 8.66, 2.22, 0.94], ["Mo", 2.89, 10.38, 1.07], ["Mo", 6.5, 5.5, 1.89], ["Mo", 2.13, 9.05, 6.83], ["Mo", 2.4, 7.8, 3.56], ["Mo", 2.41, 2.6, 8.5], ["Mo", 5.47, 7.86, 2.03], ["Mo", 3.73, 4.66, 6.82], ["Mo", 9.08, 5.59, 0.41], ["Mo", 4.42, 0.67, 9.54], ["Mo", 6.0, 3.55, 4.96], ["Mo", 4.28, 7.84, 8.52], ["Mo", 7.93, 2.13, 8.99], ["Mo", 7.61, 0.1, 11.21], ["Mo", 2.4, 1.95, 5.97], ["Mo", 9.24, 10.92, 6.15], ["Mo", 0.58, 4.31, 6.94], ["Mo", 11.24, 2.7, 0.02], ["Mo", 1.49, 1.07, 1.51], ["Mo", 1.98, 0.24, 10.42], ["Mo", 0.39, 2.59, 3.61], ["Mo", 5.26, 4.1, 8.93], ["Mo", 1.73, 5.49, 4.48], ["Mo", 0.23, 10.39, 2.23], ["Mo", 7.41, 8.05, 0.06], ["Mo", 9.96, 8.06, 0.74], ["Mo", 2.86, 11.46, 7.61], ["Mo", 2.68, 7.69, 0.16], ["Mo", 10.65, 2.09, 6.86], ["Mo", 0.97, 0.07, 4.06], ["Mo", 3.91, 2.78, 3.41], ["Mo", 11.14, 6.59, 10.53], ["Mo", 8.17, 6.17, 9.66], ["Mo", 3.82, 5.6, 2.32], ["Mo", 4.92, 2.27, 7.14], ["Mo", 6.72, 3.89, 11.62]]}, "notes_on_the_results": {"doubts": ["Above about 300 µΩ·cm, localisation and the functionals' too small gaps matter, so the true value may be far higher."]}, "run_times": ["melting and quenching, on the learned potential PET-MAD-XS, 3 runs (140 atoms): 757 to 821 s each on 4 vCPUs (Intel Xeon).", "relaxations with the learned potential PET-MAD, and not DFT, 3 runs (140 atoms): 32 to 43 s each on 4 vCPUs (AMD EPYC, Intel Xeon).", "PBEsol relaxation, in VASP, 8 runs (140 atoms): 1,327 to 3,052 s each on 32 vCPUs (AMD EPYC, Intel Xeon).", "r²SCAN single point with optical matrix elements, in VASP, 3 runs (140 atoms): 626 to 1,154 s each on 32 vCPUs (AMD EPYC, Intel Xeon).", "PBEsol single point with optical matrix elements, in VASP, 3 runs (140 atoms): 471 to 709 s each on 32 vCPUs (AMD EPYC, Intel Xeon).", "LDA single point with optical matrix elements, in VASP, 3 runs (140 atoms): 677 to 957 s each on 32 vCPUs (AMD EPYC)."]}